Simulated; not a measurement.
{"formula": "LaAu9Bi2", "space_group": "R-3m", "property": "Mössbauer parameters", "of": {"nucleus": "197Au"}, "method": {"name": "r²SCAN", "program": "dft", "known_error": "Those of linear gold(I) were 11 to 38% too small, and those of square-planar gold(III) up to 1.9 mm/s off, most of all where the measured one is near zero."}, "notes": ["Spin–orbit coupling is left out, which can move the gradients at and beside Au and Bi. In our tests it moved some heavy elements' by next to nothing, and Bi's in Bi₂Se₃ by over half."], "structure": {"cell": {"a": 5.618, "c": 28.07}, "sites": [["La", "3a", 0, 0, 0], ["Au", "3b", 0, 0, 0.5], ["Au", "6c", 0, 0, 0.333], ["Au", "18h", 0.1657, 0.8343, 0.2505], ["Bi", "6c", 0, 0, 0.1449]], "relaxed_in": "r²SCAN", "starting_structure": "a calculated one from the Alexandria database"}, "values": {"sites": {"Au1": {"isomer_shift_mm_per_s": null, "quadrupole_splitting_mm_per_s": -1.94, "Vzz_1e21_V_per_m2": -18.3, "asymmetry": 0, "Vzz_axis": "along c"}, "Au2": {"isomer_shift_mm_per_s": null, "quadrupole_splitting_mm_per_s": -3.15, "Vzz_1e21_V_per_m2": -29.7, "asymmetry": 0, "Vzz_axis": "along c"}, "Au3": {"isomer_shift_mm_per_s": null, "quadrupole_splitting_mm_per_s": -2.11, "Vzz_1e21_V_per_m2": -19.3, "asymmetry": 0.43, "Vzz_axis": "at 32° to its shortest bond (to Au)"}}}, "ground_state": {"method": "r²SCAN", "program": "dft", "energy_above_hull_meV_per_atom": 36, "magnetic_order": "none"}, "notes_on_the_results": {"notes": ["The parameters are for atoms at rest. Velocities are for the γ ray of 77.3 keV. The splitting has the sign of eQVzz, for the ground level's tabulated quadrupole moment Q of +547 mb (Stone, IAEA, INDC(NDS)-0833, 2021). A site's number counts its element's sites in the structure's order.", "At Au1 the isomer shift comes out as +0.74 mm/s.", "At Au2 the isomer shift comes out as +2.14 mm/s.", "At Au3 the isomer shift comes out as +0.66 mm/s.", "By Löwdin's projections in the DFT code, Au1's d orbitals hold 9.76 electrons, and dxy + dx²−y² − (dxz + dyz)/2 − dz² is 0.00, with z along the axis of Vzz; Au2's d orbitals hold 9.70 electrons, and dxy + dx²−y² − (dxz + dyz)/2 − dz² is 0.00, with z along the axis of Vzz; Au3's d orbitals hold 9.73 electrons, and dxy + dx²−y² − (dxz + dyz)/2 − dz² is +0.02, with z along the axis of Vzz. These counts move charge from anions to cations, so they compare only between sites with like neighbours, and to about 0.03 electron. A positive imbalance makes Vzz more positive, but uneven p orbitals, which aren't counted, often outweigh it.", "The isomer shift is against a source in Pt, from the density at the nucleus by a straight line that is fitted to the measured shifts of 12 sites. It misses those by nearly a fifth of their range, so the shift isn't given as a value."]}, "run_times": {"this_property": ["r²SCAN single point with electric field gradients (12 atoms, 864 k-points): 2.8 min on 4 vCPUs (Intel Xeon).", "r²SCAN single point with electric field gradients on a coarser k-mesh as a check (12 atoms, 392 k-points): 22 s on 4 vCPUs (Intel Xeon).", "r²SCAN single point (12 atoms, 392 k-points): 28 s on 4 vCPUs (AMD EPYC).", "Together these used 15 vCPU-minutes."]}}